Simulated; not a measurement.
{"material": "amorphous SiO₂/largely crystalline HfO₂ with an oxide layer of 75% Ga and 25% Pr", "family": "dipole layers between amorphous silica and largely crystalline hafnia", "design": {"dopant": "Ga", "codopant": "Pr", "share": 25}, "added_cations_1e14_per_cm2": {"Ga": 5.44, "Pr": 1.81}, "method": "Learned potentials made this structure. NEP89 quenched the two films, and PET-MAD relaxed them, and then, with every mass set to 25 u, melted the middle of the stack at 5000 K, held it at 3200 K for 4.5 ps, cooled it to 1400 K in 9 ps and then to 100 K, and relaxed it. r²SCAN in our DFT code at 500 eV (PAW, Γ point, dipole correction) then relaxed it for up to 12 steps, towards 0.12 eV/Å. Atoms tagged 0 stayed where the potentials put them, and those tagged 2 moved as one body. The undoped stacks' and crystalline oxides' values were calculated beforehand in our DFT code, with the same PAW files. A threshold shift is the vacuum step of a blank, which is the same stack with a layer of HfO₂, less this stack's. The learned potential is poor for open 4f shells, so it melted La in place of Pr, and only the DFT relaxation tells the two apart. There Pr is trivalent, with its 4f electrons held in the core, so their levels are left out of the gap.", "check_against_measurements": "This method missed its check: for six elements, differences between mean shifts were 0.32 V off, where 0.25 was allowed and predicting no change gives 0.44. That supports a large change's direction, and not its size. The other quantities are unchecked. No measured shift was compared for Ga. No measured shift was compared for Pr.", "limits": "There is no silicon channel, gate metal or fixed charge, and the layer was put at the interface by hand. The potentials have no explicit long-range electrostatics. PET-MAD's energies favour large dipoles more than r²SCAN's do, so it probably exaggerates differences between layers. The slab's free faces can set its gap. The melt's height is fixed by an assumed volume for each oxide, which the added thickness mostly repeats.", "note": "This is one small glass. Its step scatters from glass to glass by 0.6 to 1.2 V, depending on the layer, so only the mean of many is a prediction. A state's shares are as our DFT code divides it among the atoms, and another division would give other shares.", "caution": "Some of these results are doubtful; see the notes after them.", "zero_of_the_shifts": "The blank only adds HfO₂ to HfO₂, which should shift nothing, yet its vacuum step lies 0.26 ± 0.05 V from that of the stack with no layer, for an unknown cause. So the zero of these shifts is unsure by about that much, and those from the blank were mostly more negative than the measured ones. This layer's mean shift is negative from the blank and positive from the stack with no layer, so the calculation doesn't show which way it moves a threshold.", "threshold_shift_of_all_cells_V": {"mean": -0.034, "standard_error": 0.068, "cells": 127, "mean_from_the_stack_with_no_layer": 0.227}, "r2SCAN": {"vacuum_step_hafnia_less_silica_eV": -0.846, "slab_gap_eV": 4.262, "highest_filled_state_shares": {"O": 0.95, "Si": 0.0, "Hf": 0.03, "Pr": 0.0, "Ga": 0.02}, "lowest_empty_state_shares": {"O": 0.58, "Si": 0.07, "Hf": 0.1, "Pr": 0.03, "Ga": 0.22}, "threshold_shift_V": -0.699, "largest_force_left_eV_per_angstrom": 0.116, "dopants": {"Ga": {"effective_coordination_number": 4.28, "oxygen_bond_angstrom": 1.887, "share_of_its_oxygens_on_Si": 0.43, "share_of_its_oxygens_on_Hf": 0.57}, "Pr": {"effective_coordination_number": 5.82, "oxygen_bond_angstrom": 2.467, "share_of_its_oxygens_on_Si": 0.67, "share_of_its_oxygens_on_Hf": 0.33}}, "Si_O_Si_bridges": 42, "oxygens_on_one_Si": 12, "O_O_bonds": 0}, "structure_from_the_learned_potentials": {"cell_angstrom": [10.5, 10.5, 29.0], "elements": "O Si Si Si O O O Si O O O O O O O Si O O Si Si O O Si O O Si O O Si O Si O Si O Si O O O Si O O O O O Si Si O O O Si O O O O Si O O Si O O O O O Si O Si O Si Si Si O O O O O Hf O Hf O O Hf Hf Hf Hf Hf O O O Hf O O O O Hf O Hf O O O O O O O O O O O O O Hf O Hf Hf O Hf Hf O O O O Hf Hf O O O Hf O O Hf O Hf Hf Hf O O O Hf O O O O Hf O O O Pr O Ga Ga Pr O O O O O Ga O Ga O O O Ga Ga O", "tags": "11101010011010101100010010001110100001111110111101101010100001010011101011112111111121212122222122121222122212212221111121112221112222112212212111111111111111111111", "positions_angstrom": [[6.673, 7.882, 18.039], [6.769, 9.613, 10.585], [4.297, 7.476, 14.813], [6.634, 8.382, 7.61], [4.281, 1.87, 11.4], [3.826, 2.789, 8.925], [7.961, 8.77, 11.253], [9.465, 2.589, 8.377], [0.504, 2.255, 7.914], [5.271, 7.165, 13.488], [0.02, 8.275, 11.026], [0.215, 10.23, 7.871], [6.883, 0.707, 10.798], [9.564, 5.928, 6.19], [9.66, 0.137, 11.725], [0.152, 10.073, 6.236], [5.342, 0.906, 13.603], [7.275, 4.602, 11.459], [8.408, 1.641, 5.941], [4.251, 2.934, 7.385], [5.741, 6.997, 7.612], [5.085, 6.755, 16.035], [5.97, 5.375, 7.532], [7.142, 5.053, 6.469], [5.616, 6.66, 10.899], [5.689, 0.572, 6.203], [8.088, 7.968, 7.066], [10.138, 7.206, 8.501], [0.039, 1.328, 11.068], [0.311, 6.852, 14.384], [6.034, 5.129, 10.526], [8.391, 1.663, 7.576], [3.711, 3.106, 10.513], [6.766, 9.087, 9.052], [2.854, 0.858, 6.248], [1.548, 0.157, 5.576], [4.211, 0.313, 5.533], [1.241, 0.735, 10.09], [10.327, 6.964, 10.072], [5.042, 3.609, 15.415], [4.715, 4.313, 10.919], [5.469, 9.158, 11.483], [2.182, 3.646, 10.795], [4.683, 4.481, 7.086], [9.238, 7.166, 14.269], [1.573, 5.88, 14.309], [1.805, 5.221, 12.863], [9.581, 2.208, 10.011], [3.076, 2.492, 6.323], [8.495, 2.374, 14.624], [1.05, 5.944, 10.379], [6.43, 4.784, 8.968], [3.328, 8.109, 12.043], [9.149, 4.119, 7.981], [4.858, 7.677, 11.94], [2.651, 0.53, 7.859], [10.092, 4.342, 11.84], [9.586, 7.378, 6.967], [9.504, 0.503, 5.542], [8.792, 3.213, 5.542], [6.974, 1.133, 5.352], [0.937, 1.85, 12.292], [6.045, 9.573, 6.697], [8.731, 5.255, 11.806], [5.433, 1.809, 7.239], [8.686, 4.574, 6.487], [9.855, 1.546, 14.597], [9.387, 9.066, 11.904], [1.175, 4.732, 11.463], [1.196, 0.878, 8.492], [7.539, 2.585, 13.286], [10.424, 8.464, 6.07], [8.379, 2.661, 20.011], [3.021, 5.294, 17.718], [1.34, 2.657, 19.742], [8.441, 6.757, 18.147], [10.132, 1.272, 21.833], [3.157, 4.023, 19.488], [3.527, 2.795, 17.938], [1.273, 2.6, 16.831], [4.981, 1.385, 18.326], [10.093, 4.044, 19.504], [10.13, 9.385, 19.514], [6.626, 9.269, 19.517], [6.632, 5.051, 23.221], [8.437, 5.272, 19.612], [4.884, 9.003, 23.586], [4.861, 2.677, 20.034], [4.884, 7.635, 22.115], [1.381, 5.2, 19.745], [3.128, 3.8, 21.635], [6.632, 6.518, 21.827], [10.136, 3.8, 21.638], [10.132, 5.049, 23.224], [3.13, 1.271, 21.83], [8.288, 1.382, 18.312], [4.879, 3.753, 23.586], [1.385, 8.999, 23.587], [1.383, 10.418, 19.811], [10.131, 6.519, 21.831], [4.888, 7.881, 19.918], [1.384, 3.752, 23.598], [1.381, 0.942, 23.648], [8.382, 0.946, 23.647], [7.474, 1.734, 15.737], [8.379, 6.197, 23.645], [6.639, 3.798, 21.638], [4.883, 0.944, 23.64], [4.913, 5.194, 19.529], [4.883, 2.384, 22.114], [6.64, 9.048, 21.632], [3.026, 3.579, 16.104], [1.382, 7.634, 22.113], [1.381, 6.196, 23.645], [8.383, 7.636, 22.113], [1.415, 6.63, 18.337], [9.446, 3.037, 17.859], [3.124, 7.845, 17.991], [8.364, 10.433, 19.801], [1.42, 7.867, 19.974], [10.132, 10.296, 23.218], [3.04, 9.271, 19.498], [2.702, 0.074, 17.734], [10.217, 7.92, 18.042], [3.134, 6.52, 21.831], [6.635, 10.299, 23.217], [10.134, 9.048, 21.631], [4.757, 10.391, 19.657], [6.678, 4.102, 19.479], [8.397, 7.908, 19.905], [1.382, 2.387, 22.122], [8.384, 2.388, 22.12], [3.131, 10.296, 23.217], [8.387, 3.754, 23.597], [6.651, 0.16, 18.002], [8.522, 6.029, 13.251], [3.131, 5.048, 23.222], [6.636, 1.27, 21.828], [1.964, 0.059, 14.534], [4.884, 6.196, 23.648], [8.386, 9.002, 23.588], [4.928, 6.706, 18.146], [3.132, 9.048, 21.63], [6.786, 5.398, 17.678], [2.611, 2.635, 14.455], [6.782, 5.202, 15.253], [1.356, 4.781, 15.492], [10.37, 3.874, 16.447], [1.27, 1.305, 18.312], [3.339, 10.411, 12.585], [4.059, 9.046, 14.976], [9.242, 8.584, 13.456], [10.107, 0.428, 18.048], [4.556, 1.033, 16.307], [8.455, 6.974, 15.674], [1.093, 1.674, 14.145], [2.909, 6.656, 14.718], [3.153, 10.356, 15.933], [6.566, 2.676, 18.114], [10.273, 5.392, 17.7], [8.945, 6.277, 10.58], [5.702, 1.839, 15.149], [6.25, 1.644, 12.211], [8.936, 3.887, 15.201]]}, "structure_after_r2SCAN": {"cell_angstrom": [10.5, 10.5, 29.0], "elements": "O Si Si Si O O O Si O O O O O O O Si O O Si Si O O Si O O Si O O Si O Si O Si O Si O O O Si O O O O O Si Si O O O Si O O O O Si O O Si O O O O O Si O Si O Si Si Si O O O O O Hf O Hf O O Hf Hf Hf Hf Hf O O O Hf O O O O Hf O Hf O O O O O O O O O O O O O Hf O Hf Hf O Hf Hf O O O O Hf Hf O O O Hf O O Hf O Hf Hf Hf O O O Hf O O O O Hf O O O Pr O Ga Ga Pr O O O O O Ga O Ga O O O Ga Ga O", "tags": "11101010011010101100010010001110100001111110111101101010100001010011101011112111111121212122222122121222122212212221111121112221112222112212212111111111111111111111", "positions_angstrom": [[6.431, 7.681, 17.699], [6.696, 9.6, 10.572], [4.134, 7.364, 14.545], [6.634, 8.382, 7.61], [4.211, 1.88, 11.342], [3.826, 2.789, 8.925], [7.827, 8.747, 11.334], [9.465, 2.589, 8.377], [0.504, 2.255, 7.914], [5.064, 7.039, 13.207], [-0.106, 8.147, 11.078], [0.215, 10.23, 7.871], [6.821, 0.692, 10.714], [9.564, 5.928, 6.19], [9.63, 0.054, 11.642], [0.152, 10.073, 6.236], [5.233, 0.694, 13.423], [7.101, 4.628, 11.473], [8.408, 1.641, 5.941], [4.251, 2.934, 7.385], [5.741, 6.997, 7.612], [4.942, 6.606, 15.717], [5.97, 5.375, 7.532], [7.142, 5.053, 6.469], [5.475, 6.696, 10.664], [5.689, 0.572, 6.203], [8.088, 7.968, 7.066], [10.138, 7.206, 8.501], [-0.032, 1.293, 11.04], [0.14, 6.704, 14.358], [5.913, 5.149, 10.475], [8.391, 1.663, 7.576], [3.621, 3.122, 10.485], [6.766, 9.087, 9.052], [2.854, 0.858, 6.248], [1.548, 0.157, 5.576], [4.211, 0.313, 5.533], [1.218, 0.72, 10.092], [10.224, 6.897, 10.052], [4.917, 3.458, 15.146], [4.579, 4.361, 10.89], [5.324, 9.163, 11.355], [2.062, 3.565, 10.691], [4.683, 4.481, 7.086], [9.096, 7.111, 14.203], [1.417, 5.775, 14.151], [1.688, 5.184, 12.694], [9.534, 2.185, 9.985], [3.076, 2.492, 6.323], [8.297, 2.232, 14.433], [0.91, 5.828, 10.269], [6.43, 4.784, 8.968], [3.153, 8.11, 11.774], [9.149, 4.119, 7.981], [4.677, 7.675, 11.708], [2.651, 0.53, 7.859], [9.932, 4.304, 11.762], [9.586, 7.378, 6.967], [9.504, 0.503, 5.542], [8.792, 3.213, 5.542], [6.974, 1.133, 5.352], [0.775, 1.903, 12.259], [6.045, 9.573, 6.697], [8.592, 5.238, 11.714], [5.433, 1.809, 7.239], [8.686, 4.574, 6.487], [9.631, 1.393, 14.334], [9.29, 9.015, 11.916], [1.022, 4.625, 11.351], [1.196, 0.878, 8.492], [7.244, 2.536, 13.194], [10.424, 8.464, 6.07], [8.137, 2.464, 19.62], [2.84, 5.102, 17.366], [1.08, 2.454, 19.325], [8.199, 6.572, 17.783], [9.881, 1.062, 21.448], [2.928, 3.847, 19.133], [3.231, 2.577, 17.614], [1.051, 2.274, 16.307], [4.726, 1.184, 18.028], [9.863, 3.842, 19.141], [9.884, 9.185, 19.135], [6.385, 9.076, 19.147], [6.381, 4.842, 22.836], [8.214, 5.072, 19.242], [4.633, 8.794, 23.2], [4.599, 2.48, 19.671], [4.633, 7.426, 21.73], [1.157, 5.006, 19.377], [2.877, 3.591, 21.25], [6.381, 6.309, 21.442], [9.885, 3.591, 21.253], [9.881, 4.84, 22.839], [2.879, 1.062, 21.445], [8.042, 1.181, 17.888], [4.628, 3.544, 23.201], [1.134, 8.79, 23.202], [1.124, 10.218, 19.449], [9.88, 6.31, 21.446], [4.628, 7.671, 19.548], [1.133, 3.543, 23.213], [1.13, 0.733, 23.263], [8.131, 0.736, 23.262], [7.34, 1.521, 15.564], [8.127, 5.988, 23.26], [6.388, 3.589, 21.253], [4.632, 0.734, 23.255], [4.695, 4.987, 19.186], [4.632, 2.175, 21.729], [6.389, 8.838, 21.247], [2.924, 3.357, 15.77], [1.13, 7.425, 21.727], [1.13, 5.987, 23.26], [8.132, 7.427, 21.728], [1.191, 6.439, 17.965], [9.278, 2.806, 17.499], [2.894, 7.66, 17.606], [8.122, 10.238, 19.391], [1.189, 7.665, 19.596], [9.881, 10.087, 22.833], [2.796, 9.067, 19.137], [2.501, -0.107, 17.432], [9.998, 7.712, 17.682], [2.883, 6.311, 21.446], [6.384, 10.09, 22.832], [9.883, 8.839, 21.246], [4.513, 10.18, 19.337], [6.466, 3.908, 19.108], [8.165, 7.723, 19.537], [1.13, 2.178, 21.736], [8.133, 2.179, 21.734], [2.88, 10.086, 22.832], [8.136, 3.545, 23.211], [6.373, -0.037, 17.645], [8.393, 6.035, 13.136], [2.88, 4.839, 22.837], [6.385, 1.061, 21.442], [1.73, -0.14, 14.318], [4.633, 5.987, 23.263], [8.135, 8.793, 23.203], [4.691, 6.496, 17.809], [2.88, 8.838, 21.245], [6.561, 5.19, 17.316], [2.588, 2.367, 14.138], [6.599, 5.075, 14.908], [1.236, 4.552, 15.2], [10.206, 3.682, 16.123], [1.014, 1.095, 17.923], [3.193, 10.394, 12.443], [3.935, 8.941, 14.678], [9.172, 8.566, 13.479], [9.87, 0.203, 17.642], [4.316, 0.918, 16.009], [8.239, 6.855, 15.542], [0.929, 1.538, 14.12], [2.715, 6.599, 14.55], [2.967, 10.171, 15.659], [6.304, 2.476, 17.765], [10.082, 5.178, 17.341], [8.8, 6.228, 10.465], [5.573, 1.674, 14.932], [6.038, 1.592, 12.062], [8.723, 3.758, 14.956]]}, "notes_on_the_results": {"known_limit": "Where our DFT code holds a lanthanide's 4f shell in the core, it uses pslibrary's PAW files with an added f projector. That projector was set by agreement with VASP, so a repeat in VASP isn't wholly independent. "}, "run_times": ["melt and quench of 2 cells with the learned potential PET-MAD, 64 runs (164 atoms): 2,189 to 5,315 s each on 4 vCPUs (AMD EPYC, Intel Xeon).", "r²SCAN relaxation in our DFT code, 127 runs (164 atoms): 112 to 1,288 s each on 16 vCPUs (AMD EPYC, Intel Xeon).", "HSE06 single point in our DFT code, 4 runs (164 atoms): 423 to 804 s each on 16 vCPUs (AMD EPYC, Intel Xeon).", "r²SCAN relaxation in our DFT code (164 atoms): 599 s on 16 vCPUs (AMD EPYC)."]}